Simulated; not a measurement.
{"formula": "Ga2SbP", "space_group": "I-42d", "property": "spin–orbit splittings at the band edges", "method": {"name": "r²SCAN with spin–orbit coupling", "program": "dft", "known_error": "In our tests on 11 semiconductors with no atom heavier than tellurium, r²SCAN's split-off energies were typically 5% under the measured ones (in Carrier and Wei, arXiv:cond-mat/0403409), while its gaps are usually too narrow, and its spin splittings have had only one test against measurement (Sakano et al., arXiv:1205.3005)."}, "notes": ["The bands, and so the gap, were made self-consistent with spin–orbit coupling, with no atom moved.", "Coordinates of k are in the reciprocal axes of the conventional cell.", "The remaining notes are on the crystal's structure and ground state.", "The gap in r²SCAN is typically 20 to 30% too narrow, by our tests.", "With spin–orbit coupling a gap in r²SCAN is usually too narrow, so it needn't be nearer the real one than the gap without."], "structure": {"cell": {"a": 5.795, "c": 11.493}, "sites": [["Ga", "8d", 0.2872, 0.25, 0.125], ["Sb", "4a", 0, 0, 0], ["P", "4b", 0, 0, 0.5]], "relaxed_in": "r²SCAN", "starting_structure": "a calculated one from the Alexandria database"}, "values": {"r²SCAN_gap_without_the_coupling_eV": 1.23, "r²SCAN_gap_with_the_coupling_eV": 1.13, "valence_top_at": "near k = (0.01, 0, 0)", "conduction_bottom_at": "near k = (0.5, 0.5, 0)", "valence_split_off_energy_eV": 0.4, "valence_spin_splitting_meV": 2, "valence_spin_splitting_coefficient_α_eV_Å": 0.18, "conduction_spin_splitting_meV": 3, "conduction_spin_splitting_coefficient_α_eV_Å": 0.37}, "ground_state": {"method": "r²SCAN", "program": "dft", "energy_above_hull_meV_per_atom": 37, "magnetic_order": "none"}, "notes_on_the_results": {"notes": ["Without the coupling, the valence edge at Γ has three levels within 102 meV. With it, the second pair of levels there lies 77 meV lower than the first, and the third 447 meV lower. That fits one threefold level which the crystal field has split, with a split-off energy of 401 meV, though the levels' orbitals weren't examined.", "Without the coupling, the conduction edge isn't a threefold level that lies clear of the other bands, so it gets no split-off energy.", "Spins at the valence edge: the band's two branches lie 2.0 meV apart. The edge lies 0.006 Å⁻¹ from Γ, where time reversal makes them meet, and under 1 meV higher than the band there. Near Γ they part by 2αk, with a linear coefficient α of 0.18 eV Å across [0 0 1] and next to nothing along it. The spins turn the opposite way to k as k goes round the point, in Dresselhaus's pattern. Their component along any one axis makes up at most 50% of their squared length, with each direction of k weighted by its splitting squared.", "Spins at the conduction edge: the band's two branches lie 3.0 meV apart. The edge lies 0.004 Å⁻¹ from the zone-boundary point k = (0.5, 0.5, 0), where time reversal makes them meet, and under 1 meV lower than the band there. Near that point they part by 2αk, with a linear coefficient α of 0.37 eV Å along [1 1 0], 0.24 along [0 0 1], and next to nothing at right angles to both. The spins keep mostly to one axis, along [1 −1 0]. Their component along it makes up 100% of their squared length, with each direction of k weighted by its splitting squared. The points that are equivalent to it, or nearly, have other axes, and over them all the share is 50%."]}, "run_times": {"this_property": ["r²SCAN+SOC single point with band energies (8 atoms, 75 k-points, with a search for the band edges): 80 s on 16 vCPUs (AMD EPYC)."]}}